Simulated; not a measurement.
{"series": "GaN with n La on cation sites, in a cell of 48 formula units, as a film at +3% strain", "what_changes": "the number n", "about": "These values are gathered from the members' own records, and the series may have further members that aren't given here. A pair of members is compared in the methods that have both. The methods disagree on it if two put it in opposite orders, each by more than any stated margin, and it's otherwise too close to tell if one is within that margin. Signs are counted likewise. A percentage is null where the mean size is within the margin. Agreement between methods doesn't show that they're right.", "quantities": [{"quantity": "the wurtzite phase's gap, in eV", "methods_and_checks": ["DFT, from structures that the learned potential PET-MAD proposed. Each semilocal functional has its own relaxations, and any other method is a single point on those of r²SCAN+rVV10. A film is a bulk cell, strained from its own composition's stress-free wurtzite phase. The gap counts a defect's level. The nearest checks against measurements follow. The HSE06 gap, against AlScN, AlBN, AlYN and ZnMgO films: 12% off on 13 values (mark 10%); the changes are 39% off; 7 of 8 go the right way. This missed our marks."], "members": [{"member": "n = 0 (Ga48N48)", "r²SCAN+rVV10": 1.98, "r²SCAN": 1.97, "PBEsol": 1.52, "LDA": 1.76, "HSE06": 2.85, "G₀W₀@r²SCAN": 3.12}, {"member": "n = 4 (Ga44La4N48)", "r²SCAN+rVV10": 1.74, "r²SCAN": 1.74, "PBEsol": 1.31, "LDA": 1.49, "HSE06": 2.63}, {"member": "n = 8 (Ga40La8N48)", "r²SCAN+rVV10": 1.53, "r²SCAN": 1.54, "PBEsol": 1.15, "LDA": 1.28, "HSE06": 2.39}, {"member": "n = 16 (Ga32La16N48)", "r²SCAN+rVV10": 1.47, "r²SCAN": 1.52, "PBEsol": 1.1, "LDA": 1.18, "HSE06": 2.24}], "agreement": {"margin": 0.03, "all methods": {"on_each_member's_sign": {"agree": 4, "disagree": 0}, "on_each_pair's_order": {"agree": 5, "disagree": 0, "too_close_to_tell": 1}}, "r²SCAN against r²SCAN+rVV10": {"on_each_member's_sign": {"agree": 4, "disagree": 0}, "on_each_pair's_order": {"agree": 5, "disagree": 0, "too_close_to_tell": 1}, "mean_difference": 0.0125, "mean_absolute_difference_as_percent_of_the_mean_size": 1.0, "mean_absolute_difference_in_changes_between_members_as_percent_of_their_mean_size": 10.9}, "PBEsol against r²SCAN+rVV10": {"on_each_member's_sign": {"agree": 4, "disagree": 0}, "on_each_pair's_order": {"agree": 6, "disagree": 0}, "mean_difference": -0.41, "mean_absolute_difference_as_percent_of_the_mean_size": 24.4, "mean_absolute_difference_in_changes_between_members_as_percent_of_their_mean_size": 18.4}, "LDA against r²SCAN+rVV10": {"on_each_member's_sign": {"agree": 4, "disagree": 0}, "on_each_pair's_order": {"agree": 6, "disagree": 0}, "mean_difference": -0.253, "mean_absolute_difference_as_percent_of_the_mean_size": 15.0, "mean_absolute_difference_in_changes_between_members_as_percent_of_their_mean_size": 12.1}, "HSE06 against r²SCAN+rVV10": {"on_each_member's_sign": {"agree": 4, "disagree": 0}, "on_each_pair's_order": {"agree": 6, "disagree": 0}, "mean_difference": 0.848, "mean_absolute_difference_as_percent_of_the_mean_size": 50.4, "mean_absolute_difference_in_changes_between_members_as_percent_of_their_mean_size": 21.3}}}, {"quantity": "the barrier to uniform reversal by the layered hexagonal structure, in meV per formula unit", "methods_and_checks": ["DFT, from structures that the learned potential PET-MAD proposed. Each semilocal functional has its own relaxations, and any other method is a single point on those of r²SCAN+rVV10. A film is a bulk cell, strained from its own composition's stress-free wurtzite phase. A barrier is its top over the starting state, so it leaves out the larger climb from any lower structure on the way. Barriers have no measured values. The nearest checks against measurements follow, for r²SCAN+rVV10. The steepest slope of a uniform reversal's energy against its polarisation, in stress-free cells, against alloy films' coercive fields: 4.0 times as large on 9 values (mark 50%). This missed our marks. In clamped AlScN it's 6 times. Films switch by nuclei and moving walls. That slope's relative changes, against those of coercive fields: the changes are 39% off; 12 of 14 go the right way. This met our marks."], "members": [{"member": "n = 0 (Ga48N48)", "r²SCAN+rVV10": 440.9, "r²SCAN": 444.0, "PBEsol": 421.0, "LDA": 438.9, "HSE06": 448.9, "RPA@r²SCAN": 447.3}, {"member": "n = 4 (Ga44La4N48)", "r²SCAN+rVV10": 392.1, "r²SCAN": 392.5, "PBEsol": 367.5, "LDA": 384.9, "HSE06": 398.1}, {"member": "n = 8 (Ga40La8N48)", "r²SCAN+rVV10": 361.6, "r²SCAN": 357.7, "PBEsol": 335.8, "LDA": 353.8, "HSE06": 364.8}, {"member": "n = 16 (Ga32La16N48)", "note": "No value, as the reversed state had 1 of its 24 columns turn back."}], "agreement": {"margin": 2.0, "all methods": {"on_each_member's_sign": {"agree": 3, "disagree": 0}, "on_each_pair's_order": {"agree": 3, "disagree": 0}}, "r²SCAN against r²SCAN+rVV10": {"on_each_member's_sign": {"agree": 3, "disagree": 0}, "on_each_pair's_order": {"agree": 3, "disagree": 0}, "mean_difference": -0.133, "mean_absolute_difference_as_percent_of_the_mean_size": 0.6, "mean_absolute_difference_in_changes_between_members_as_percent_of_their_mean_size": 8.8}, "PBEsol against r²SCAN+rVV10": {"on_each_member's_sign": {"agree": 3, "disagree": 0}, "on_each_pair's_order": {"agree": 3, "disagree": 0}, "mean_difference": -23.4, "mean_absolute_difference_as_percent_of_the_mean_size": 5.9, "mean_absolute_difference_in_changes_between_members_as_percent_of_their_mean_size": 7.4}, "LDA against r²SCAN+rVV10": {"on_each_member's_sign": {"agree": 3, "disagree": 0}, "on_each_pair's_order": {"agree": 3, "disagree": 0}, "mean_difference": -5.67, "mean_absolute_difference_as_percent_of_the_mean_size": 1.4, "mean_absolute_difference_in_changes_between_members_as_percent_of_their_mean_size": 7.3}, "HSE06 against r²SCAN+rVV10": {"on_each_member's_sign": {"agree": 3, "disagree": 0}, "on_each_pair's_order": {"agree": 3, "disagree": 0}, "mean_difference": 5.73, "mean_absolute_difference_as_percent_of_the_mean_size": 1.4, "mean_absolute_difference_in_changes_between_members_as_percent_of_their_mean_size": 6.1}}}, {"quantity": "the barrier on the lowest free path found, in meV per formula unit", "methods_and_checks": ["DFT, from structures that the learned potential PET-MAD proposed. Each semilocal functional has its own relaxations, and any other method is a single point on those of r²SCAN+rVV10. A film is a bulk cell, strained from its own composition's stress-free wurtzite phase. A barrier is its top over the starting state, so it leaves out the larger climb from any lower structure on the way. On a free path the rows of atoms needn't reverse in step, so its barrier depends on the cell's size. The main method is r²SCAN+rVV10. The other methods have only the saddle that is highest in the main one. Barriers have no measured values. The nearest checks against measurements follow, for r²SCAN+rVV10. The steepest slope of a uniform reversal's energy against its polarisation, in stress-free cells, against alloy films' coercive fields: 4.0 times as large on 9 values (mark 50%). This missed our marks. In clamped AlScN it's 6 times. Films switch by nuclei and moving walls. That slope's relative changes, against those of coercive fields: the changes are 39% off; 12 of 14 go the right way. This met our marks."], "members": [{"member": "n = 0 (Ga48N48)", "r²SCAN+rVV10": 108.0, "r²SCAN": 103.0, "PBEsol": 101.2, "LDA": 107.8, "HSE06": 101.6}, {"member": "n = 4 (Ga44La4N48)", "r²SCAN+rVV10": 77.0, "r²SCAN": 72.4, "PBEsol": 71.7, "LDA": 76.8, "HSE06": 70.8}, {"member": "n = 8 (Ga40La8N48)", "r²SCAN+rVV10": 60.0, "r²SCAN": 54.6, "PBEsol": 56.3, "LDA": 60.1, "HSE06": 54.2}, {"member": "n = 16 (Ga32La16N48)", "note": "No value, for a reason that its own record gives."}], "agreement": {"margin": 2.0, "all methods": {"on_each_member's_sign": {"agree": 3, "disagree": 0}, "on_each_pair's_order": {"agree": 3, "disagree": 0}}, "r²SCAN against r²SCAN+rVV10": {"on_each_member's_sign": {"agree": 3, "disagree": 0}, "on_each_pair's_order": {"agree": 3, "disagree": 0}, "mean_difference": -5.0, "mean_absolute_difference_as_percent_of_the_mean_size": 6.1, "mean_absolute_difference_in_changes_between_members_as_percent_of_their_mean_size": 1.7}, "PBEsol against r²SCAN+rVV10": {"on_each_member's_sign": {"agree": 3, "disagree": 0}, "on_each_pair's_order": {"agree": 3, "disagree": 0}, "mean_difference": -5.27, "mean_absolute_difference_as_percent_of_the_mean_size": 6.4, "mean_absolute_difference_in_changes_between_members_as_percent_of_their_mean_size": 6.5}, "LDA against r²SCAN+rVV10": {"on_each_member's_sign": {"agree": 3, "disagree": 0}, "on_each_pair's_order": {"agree": 3, "disagree": 0}, "mean_difference": -0.1, "mean_absolute_difference_as_percent_of_the_mean_size": 0.2, "mean_absolute_difference_in_changes_between_members_as_percent_of_their_mean_size": 0.6}, "HSE06 against r²SCAN+rVV10": {"on_each_member's_sign": {"agree": 3, "disagree": 0}, "on_each_pair's_order": {"agree": 3, "disagree": 0}, "mean_difference": -6.13, "mean_absolute_difference_as_percent_of_the_mean_size": 7.5, "mean_absolute_difference_in_changes_between_members_as_percent_of_their_mean_size": 1.3}}}, {"quantity": "the polarisation that reverses by the layered hexagonal structure, in μC/cm²", "methods_and_checks": ["DFT, from structures that the learned potential PET-MAD proposed. Each semilocal functional has its own relaxations, and any other method is a single point on those of r²SCAN+rVV10. A film is a bulk cell, strained from its own composition's stress-free wurtzite phase. The nearest checks against measurements follow, for r²SCAN+rVV10. The polarisation, against the remanent one of AlScN, AlBN, AlYN, AlGdN, GaScN and ZnMgO films: 7% off on 15 values (mark 10%); the changes are 37% off; 6 of 6 go the right way. This met our marks."], "members": [{"member": "n = 0 (Ga48N48)", "r²SCAN+rVV10": 123.4, "r²SCAN": 122.9, "PBEsol": 123.0, "LDA": 125.5}, {"member": "n = 4 (Ga44La4N48)", "r²SCAN+rVV10": 115.3, "r²SCAN": 115.0, "PBEsol": 114.7, "LDA": 116.8}, {"member": "n = 8 (Ga40La8N48)", "r²SCAN+rVV10": 108.8, "r²SCAN": 108.6, "PBEsol": 107.9, "LDA": 110.0}, {"member": "n = 16 (Ga32La16N48)", "note": "No value, as the reversed state had 1 of its 24 columns turn back."}], "agreement": {"margin": 0.3, "all methods": {"on_each_member's_sign": {"agree": 3, "disagree": 0}, "on_each_pair's_order": {"agree": 3, "disagree": 0}}, "r²SCAN against r²SCAN+rVV10": {"on_each_member's_sign": {"agree": 3, "disagree": 0}, "on_each_pair's_order": {"agree": 3, "disagree": 0}, "mean_difference": -0.333, "mean_absolute_difference_as_percent_of_the_mean_size": 0.3, "mean_absolute_difference_in_changes_between_members_as_percent_of_their_mean_size": 2.1}, "PBEsol against r²SCAN+rVV10": {"on_each_member's_sign": {"agree": 3, "disagree": 0}, "on_each_pair's_order": {"agree": 3, "disagree": 0}, "mean_difference": -0.633, "mean_absolute_difference_as_percent_of_the_mean_size": 0.5, "mean_absolute_difference_in_changes_between_members_as_percent_of_their_mean_size": 3.4}, "LDA against r²SCAN+rVV10": {"on_each_member's_sign": {"agree": 3, "disagree": 0}, "on_each_pair's_order": {"agree": 3, "disagree": 0}, "mean_difference": 1.6, "mean_absolute_difference_as_percent_of_the_mean_size": 1.4, "mean_absolute_difference_in_changes_between_members_as_percent_of_their_mean_size": 6.2}}}]}